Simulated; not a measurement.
{"formula": "Co3CuN", "space_group": "Pm-3m", "property": "plasma frequency and Fermi velocity", "method": {"name": "r²SCAN", "program": "The DFT code and BoltzTraP2 26.3.1", "known_error": "In our tests on 28 metals, its plasma frequencies missed the measured ones by 13% in the median and were mostly too high, most of all in the magnets Fe and FeSn, at 1.7 and 2.6 times the measured."}, "notes": ["BoltzTraP2 interpolated the bands from 146 irreducible k-points. The sums over the Fermi surface are at 300 K, without spin–orbit coupling. The plasma frequency is Drude's, unscreened. All electrons are taken to have one mean free path λ, which isn't calculated. Correlations that make electrons heavier are left out.", "These are the figures of the magnetic order that is given, and can change much with that order.", "The remaining notes are on the crystal's structure and ground state.", "r²SCAN can give a metal moments that are too large, or that the real one lacks, and can choose the wrong order.", "r²SCAN puts the magnetic metals Cr, Fe and Co too low in energy beside many of their compounds, so this crystal's energy above the hull may be too high."], "values": {"plasma_frequency_eV": 3.02, "rms_fermi_velocity_1e5_m_per_s": 3.28, "resistivity_times_mean_free_path_1e-16_ohm_m2": 22.1, "spin_polarisation_of_current_percent": 54}, "structure": {"cell": {"a": 3.722}, "sites": [["Co", "3c", 0, 0.5, 0.5], ["Cu", "1a", 0, 0, 0], ["N", "1b", 0.5, 0.5, 0.5]], "relaxed_in": "r²SCAN", "starting_structure": "a calculated one from the Materials Cloud three-dimensional crystals database, as copied in the data set Massive Atomic Diversity"}, "ground_state": {"method": "r²SCAN", "program": "dft", "energy_above_hull_meV_per_atom": 51, "magnetic_order": "ferromagnetic"}, "notes_on_the_results": {"notes": ["The mean plasma frequency is 2.65 eV for the majority spin and 1.44 eV for the minority spin, which add in squares. In these sums the two spins have 0.08 and 0.25 states per eV and atom, with root-mean-square velocities of 5.85 and 1.80 × 10⁵ m/s. With one relaxation time, the current's spin polarisation is 54%, in favour of the majority spin."]}, "run_times": {"this_property": ["r²SCAN single point with band energies, 3 runs (5 atoms, 13×13×13 k-mesh, spin-polarised): from 23 s (bands at 60 k-points) to 38 s (bands at 320 k-points) on 4 vCPUs (AMD EPYC), summing to 87 s.", "BoltzTraP2, band interpolation and Boltzmann transport, 2 runs (5 atoms, 7 bands): 13 s (60 irreducible k-points) and 14 s (146 irreducible k-points) on 4 vCPUs (Intel Xeon).", "Together these used 7.6 vCPU-minutes."]}}